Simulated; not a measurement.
{"formula": "Y2O3", "space_group": "Ia-3", "property": "point defect", "of": {"defect": "Al on Y's site", "site": ["Y", "8a", 0, 0, 0]}, "method": {"name": "r²SCAN supercell at one k-point, searched from several starting structures in PBEsol, corrected for its size, and set against HSE06's band edges, with the energies of the states that are stable or nearly so from a larger supercell of 160 atoms", "program": "VASP 6.6.1, with our DFT code for the band edges and the permittivity, and pydefect 0.10.1 for the correction", "known_error": "This sort of defect wasn't checked systematically, but donors' levels deeper than 0.1 eV were 0.4 eV from measured ones on average, and anion vacancies' 0.6 eV, and localised holes were up to 0.8 eV too deep; formation energies were 0.5 eV off for Schottky and Frenkel pairs, nearly all in halides, and a like calculation of neutral oxygen vacancies was 0.8 eV off; those tests had no larger supercell."}, "notes": ["O₂ is taken as no richer than at 1000 K and 1 bar, and all else is at 0 K.", "An electron that might trap itself beside it wasn't sought. Only the nearest neighbours are listed, so longer bonds may be left out. An element's sites are numbered in the order in which the structure lists them. HSE06 often makes so wide a gap too narrow, by a few tenths of an eV or, in the widest, by over 2 eV, so levels may lie further from one edge or both than is given, and one just inside the true gap may be missed. The edges' error also passes into the formation energies of charged states, and of those with a shallow or localised carrier.", "The remaining notes are on the crystal's structure and ground state.", "The gap in r²SCAN is typically 20 to 30% too narrow, by our tests."], "caution": "Some of these results are doubtful; see the notes after them.", "values": {"host_band_gap_eV": 5.65, "stable_charges": [3, 1, 0], "further_charges_may_be_stable": true, "transition_levels": [{"charges": "+3/+1", "above_valence_band_eV": null, "below_conduction_band_eV": null}, {"charges": "+1/0", "above_valence_band_eV": 1.07, "below_conduction_band_eV": 4.58, "kind": "hole localised at the defect"}], "formation_energy_with_fermi_level_at_valence_band_top_eV": {"+3": 0.18, "+2": 0.65, "+1": 0.93, "0": 2.01}, "formation_energy_with_fermi_level_in_mid_gap_eV": 2.01, "growth_for_these_energies": {"favours_the_defect": "most", "chemical_potentials_from_elements_at_0_K_eV": {"Al": -6.86, "Y": -8.03}, "in_equilibrium_with": ["solid YAlO₃ from the Materials Project"]}, "unpaired_electrons": {"+3": 1, "+1": 1, "0": 0}, "capture_of_a_carrier": {"charge_before": 1, "captures": "electron", "zero_phonon_line_eV": 4.58, "relaxation_energy_eV": 1.35, "mean_phonon_energy_meV": 57, "huang_rhys_factor": 23.7, "classical_barrier_to_nonradiative_capture_eV": 1.92, "emission_peak_if_radiative_eV": 3.22, "emission_width_at_300_K_eV": 0.73}}, "structure": {"cell": {"a": 10.61}, "sites": [["Y", "8a", 0, 0, 0], ["Y", "24d", 0.2826, 0, 0.25], ["O", "48e", 0.0983, 0.1408, 0.6299]], "relaxed_in": "r²SCAN", "starting_structure": "a measured one from the Crystallography Open Database"}, "ground_state": {"method": "r²SCAN", "program": "our DFT code", "energy_above_hull_meV_per_atom": 0, "magnetic_order": "none"}, "notes_on_the_results": {"notes": ["Charges from +4 to −2 were calculated, in a supercell of 80 atoms whose images lie 10.6 Å apart. There, at one mean-value k-point, away from Γ, VASP relaxed 77 defect structures with PBEsol, and then, with r²SCAN, the best at each charge that the defect held. A relaxation stops, often at its first step in the second functional, once it is predicted to gain under 4 meV more in the first or 8 meV in the second, and that gain is counted. One that runs out of steps may have up to 50 meV left. The size correction (after Kumagai and Oba) uses a static permittivity of 12.8. Each of two sites of Y had its own search through the charges. The numbers here are for the site Y1, on which the defect costs least in r²SCAN, to within 0.1 eV, in mid-gap.", "Aligned by the mean electrostatic potential, HSE06's valence-band top lies 0.74 eV below r²SCAN's, and its conduction-band bottom 0.24 eV above r²SCAN's, whose gap is 4.67 eV with the supercell's settings. Unless it is said below, a deep level stays put while those edges move, so its depth changes by that edge's shift.", "With r²SCAN, VASP also relaxed the states that are stable or nearly so in a larger supercell, of 160 atoms whose images lie 15.0 Å apart, and corrected them likewise. That changed their energies by +0.05 eV at +3, −0.01 eV at +2, −0.04 eV at +1 with the hole trapped, 0.00 eV at 0, +0.05 eV at −1 and +0.04 eV at −2. The results include those changes, while the structures, the relaxation that follows a capture and any other state's energy are the first cell's. Counting from the valence-band top, the first cell alone gave (+3/+1) unsettled at 0.42 eV; (+1/0) at 1.04 eV; (0/−1) at 5.20 eV. Not all of that is settled.", "The level (+3/+1) isn't settled, since if the localised hole comes out too deep, it comes out too near the valence band. The crossing (+3/0) doesn't depend on that, and lies 0.61 eV above the valence-band top. At the level (+1/0) the hole is localised on a pair of O that were 2.71 Å apart. Its energy is taken from the orbital that it empties, in the distorted cell with that orbital filled, since r²SCAN would spread it out, and moves with the valence-band top from r²SCAN to HSE06.", "At a charge of 0, it has 6 O at 2.04 Å, where Y had 6 O at 2.28 Å. At a charge of −1, with one unpaired electron and 72% of the atoms' spin on four Y, it has 6 O at 1.94 to 2.11 Å, where Y had 6 O at 2.28 Å. At a charge of +3, with one unpaired electron and 80% of the atoms' spin on two O, it has 4 O at 1.77 to 1.86 Å, where Y had 6 O at 2.28 Å (of which 2 O are now 2.63 to 2.88 Å away), and lies 0.6 Å off the site, and one O atom has moved 1.9 Å off its site, and two O have formed a bond of 1.46 Å. At a charge of +1 the defect has the localised hole. It is shared by two O, which close from 2.71 to 2.36 Å and hold 44% and 36% of its orbital.", "At a charge of −2 it or the atoms near it can rearrange, but the best such structure that was found misses being stable by 0.19 eV where it comes nearest: it has 3 O at 1.84 Å, where Y had 6 O at 2.28 Å (of which 3 O are now 3.39 Å away), and lies 1.3 Å off the site.", "At a charge of +1 the defect can capture an electron from the conduction-band bottom, which frees 4.58 eV. The atoms then move, by 2.4 amu^½ Å in mass-weighted distance, and give 1.35 eV to phonons, so the emission peaks at 3.22 eV. Of that relaxation, 0.33 eV is the correction for the cell's size, mostly for the ions' polarisation beyond it. The motion and its forces are only those within the cell. By the forces that set off that motion, the phonons' mean energy is 57 meV, and so the Huang–Rhys factor is 24. That makes the band 0.65 eV wide at half its height in the cold, and 0.73 eV at 300 K. The two states' parabolas cross 1.9 eV up, which is the classical barrier to capture without light. Any error in HSE06's gap passes into these energies. Stiff modes rule the phonons' mean energy, so the Huang–Rhys factor is a lower bound. The electron is taken from its band's edge, though by this method it first traps itself in this crystal, by perhaps 0.41 eV, which would lower the zero-phonon line by as much. In our tests in GaN, this method's emission peaks were 0.15 to 0.9 eV too low.", "The levels on the other site are only for information, and are from r²SCAN's energies in the first supercell, counted from HSE06's valence-band top. On Y2 it costs 0.01 eV more in mid-gap, and has (+3/+2) at 0.25 eV; (+2/+1) unsettled at 0.68 eV; (+1/0) at 1.23 eV; (0/−1) at 5.25 eV; (−1/−2) at 5.51 eV.", "At a charge of −1, but for the move of the conduction-band bottom to HSE06's, electrons are bound hardly more deeply than in the perfect crystal, if at all, and may lie on the host. So that charge isn't counted. By this method a hole also traps itself in the perfect crystal, by 0.51 eV, so no more than the rest of its depth binds it to the defect. Whether a charge more negative than 0 is stable isn't known, since that turns on an energy that this method can't give.", "These numbers aren't settled, and are only for information. With the Fermi level at the valence-band top, the formation energy came out at 7.25 eV at a charge of −1 and 13.10 eV at −2. Counted from the valence-band top, the runs put the level (+3/+1) at 0.38 eV and the level (0/−1) at 5.25 eV.", "This defect has no settled list of stable charges in HSE06 or DD-RSH-CAM, so the functionals aren't compared on those, or on whether it has donor or acceptor levels. Of the levels that can be compared, (+3/+2) differs most: HSE06 and DD-RSH-CAM put it 6% and 23% of the way up their gaps, and differ by 17% of the gap. Levels that aren't settled in r²SCAN, HSE06 or DD-RSH-CAM are left out of this comparison, and the functionals may differ more on those. These results aren't independent: each hybrid starts from r²SCAN's structures and spins and tries no other charge, and r²SCAN takes HSE06's band edges.", "Across a series of dopants on Y's site in this crystal, r²SCAN, HSE06 and DD-RSH-CAM mostly agree on the trend of the levels that all three give as values. Among 10 dopants, 11 pairs of those levels have the same charges and lie at least 5% of the gap apart in some functional, and all three put 9 of these pairs in the same order. That leaves out any level that one of them doesn't settle, on which they may agree less. On whether a dopant can turn positive, negative, both or neither anywhere in the gap, they agree for 6 of the 8 whose stable charges all three give.", "The remaining notes are on the crystal's structure and ground state.", "Only estimates put some other structures of this formula higher, so one may still be lower. They rest partly on a stored DFT result in ABINIT's r²SCAN, shifted by a fit to the scale of our DFT code's r²SCAN, and partly on structures that a learned potential relaxed, and DFT didn't."]}, "run_times": {"this_property": ["Our DFT code, r²SCAN single point (40 atoms, 3×3×3 k-mesh): 11 s on 4 vCPUs (Intel Xeon 6975P-C).", "Our DFT code, HSE06 single point with band energies (40 atoms, 2×2×2 k-mesh, bands at 2 k-points): 1.7 min on 16 vCPUs (AMD EPYC).", "Our DFT code, r²SCAN single point with band energies (40 atoms, 32 k-points, bands at 4 k-points): 79 s on 4 vCPUs (AMD EPYC 7R43).", "Our DFT code, r²SCAN DFPT Γ-point phonons, permittivity and Born charges with their ground state (40 atoms, 3×3×3 k-mesh, further k-points of its own for the field's response): 6 s on one H100 GPU.", "pydefect, finite-size charge corrections, 94 runs: 2 to 7 s each on 4 vCPUs (AMD EPYC), summing to 4.0 min.", "Its runs, timed or not, include those on the perfect crystal, and any on an element, but not those behind its hull of competing phases."]}}